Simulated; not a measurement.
{"formula": "MgMnTi2O6", "space_group": "R3", "property": "dielectric response", "method": {"name": "r²SCAN+U (U = 1.7 eV on Mn and 1.4 eV on Ti) finite displacements for the vibrations and the Born charges, by forces and Berry phases, and HSE06 perturbation theory for the electronic permittivity, at 0 K, in its magnetic order and averaged over that order's domains", "program": "dft", "known_error": "In our tests of this method on magnetic insulators in which HSE06 gave a value, most of them with a U, the electronic permittivity was typically 5% from the measured one (12 crystals, whose mean errors reached 10%), and the static one typically 7% (15, many measured at room temperature, whose mean errors reached 21%)."}, "notes": ["Perturbation theory here doesn't take r²SCAN with spin, so the electronic permittivity is HSE06's, on the same structure.", "The indices and the reflectance, at normal incidence, hold well below the gap and above the vibrations, and the polarisability is by Clausius and Mossotti's relation. A single permittivity is a mean over directions, and the single index and the reflectance follow from the mean electronic permittivity. The principal indices are listed lowest first, and the birefringence is their spread.", "Tensors have x along a and y in the plane of a and b, and a Born tensor is that of the atom at its site's listed position, with a row for each direction of the field. An element's sites are numbered in the structure's order.", "The listed frequencies are harmonic, at Γ and transverse, with each degenerate set given once. Stability away from Γ wasn't calculated.", "The static permittivity is for a cell that keeps its shape, so it leaves out any part from a piezoelectric strain.", "The remaining notes are on the crystal's structure and ground state.", "In our tests on oxides of divalent Mn or Ni, the gap in r²SCAN with a U was mostly too narrow, by up to 1.8 eV.", "r²SCAN+U can choose the wrong magnetic order, or give one to a crystal that really has none."], "values": {"static_permittivity": 19.4, "electronic_permittivity": 4.62, "ionic_permittivity": 14.7, "refractive_index": 2.15, "principal_refractive_indices": [2.011, 2.216, 2.216], "birefringence": 0.206, "reflectance_below_the_gap": 0.133, "electronic_polarisability_Å3_per_formula_unit": 13.8, "static_permittivity_tensor": [[22.2, 0, 0], [0, 22.2, 0], [0, 0, 13.7]], "electronic_permittivity_tensor": [[4.91, 0, 0], [0, 4.91, 0], [0, 0, 4.04]], "born_charges_e": [{"site": "Mg", "mean": 2.42, "tensor": [[2.31, -0.03, 0], [0.03, 2.31, 0], [0, 0, 2.65]]}, {"site": "Mn", "mean": 2.58, "tensor": [[2.47, -0.05, 0], [0.05, 2.47, 0], [0, 0, 2.78]]}, {"site": "Ti1", "mean": 4.83, "tensor": [[5.6, -0.33, 0], [0.33, 5.6, 0], [0, 0, 3.28]]}, {"site": "Ti2", "mean": 4.83, "tensor": [[5.61, 0.27, 0], [-0.27, 5.61, 0], [0, 0, 3.25]]}, {"site": "O1", "mean": -2.44, "tensor": [[-2.88, -0.95, 0.08], [-0.9, -2.4, 0.55], [0.01, 0.55, -2.05]]}, {"site": "O2", "mean": -2.44, "tensor": [[-1.91, 0.4, 0.63], [0.24, -3.48, -0.25], [0.58, -0.19, -1.94]]}], "infrared_active_frequencies_cm-1": [183, 215, 244, 274, 289, 303, 315, 344, 378, 392, 428, 476, 481, 499, 528, 617, 680, 699], "permittivity_that_each_adds": [0.65, 0.64, 0.39, 1.19, 3.61, 1.38, 2.28, 0.45, 0.01, 0.05, 1.83, 0.01, 0.0, 0.63, 1.5, 0.0, 0.06, 0.04], "other_optical_frequencies_cm-1": [], "highest_polar_longitudinal_frequency_cm-1": 791}, "structure": {"cell": {"a": 5.108, "c": 14.042}, "sites": [["Mg", "3a", 0, 0, 0], ["Mn", "3a", 0, 0, 0.2847], ["Ti", "3a", 0, 0, 0.4978], ["Ti", "3a", 0, 0, 0.7901], ["O", "9b", 0.0157, 0.6499, 0.067], ["O", "9b", 0.0511, 0.3511, 0.5579]], "relaxed_in": "r²SCAN+U (U = 1.7 eV on Mn and 1.4 eV on Ti)", "starting_structure": "a calculated one from the Materials Project"}, "ground_state": {"method": "r²SCAN+U", "program": "dft", "energy_above_hull_meV_per_atom": 3, "magnetic_order": "antiferromagnetic"}, "notes_on_the_results": {"notes": ["Of the 14.7 that the ions add to the mean permittivity, 3.61 comes from the vibration at 289 cm⁻¹ (kinetic energy 67% O and 19% Ti), 2.28 from that at 315 cm⁻¹ (45% Mg, 30% O and 26% Ti) and 1.83 from that at 428 cm⁻¹ (92% O). The lowest vibration that adds 0.1 or more is at 183 cm⁻¹ (61% Mn, 19% Ti and 11% O), and adds 0.65. The polar vibrations' mean frequency, weighted by what each adds and taken over inverse squares, is 304 cm⁻¹.", "The lowest optical vibration's kinetic energy is 61% Mn, 19% Ti and 11% O, and the highest one's 96% O.", "For comparison, the crystal was relaxed again and calculated wholly in PBEsol, with a U of 3.9 eV on Mn. Its volume there is 0.6% smaller. Its gap on the k-mesh is then 2.54 eV. That gives a mean electronic permittivity of 5.40 and a static one of 21.2, with the lowest vibration at 178 cm⁻¹. That relaxation, and any run in PBEsol with phonons or Berry phases, count in this record's times, but not in its values."]}, "run_times": {"this_property": ["r²SCAN+U finite-difference Γ-point phonons with their ground state (20 atoms, 72 k-points, spin-polarised): 6.4 min on one H100 GPU.", "r²SCAN+U single point with Berry-phase polarisation, 52 runs (20 atoms, 144 k-points, spin-polarised): 69 s to 3.8 min each on 16 vCPUs, summing to 91 min.", "r²SCAN+U single point with Berry-phase polarisation, 9 runs (20 atoms, 144 k-points, spin-polarised): 18 to 20 s each on one H100 GPU, summing to 2.9 min.", "HSE06 single point (20 atoms, 24 k-points, spin-polarised): 24 s on 16 vCPUs (AMD EPYC).", "HSE06 DFPT permittivity and Born charges with their ground state (20 atoms, 24 k-points, spin-polarised): 8.6 min on 32 vCPUs (AMD EPYC).", "PBEsol+U single point, 2 runs (20 atoms, spin-polarised): 23 s (48 k-points) and 3.2 min (192 k-points) on 4 vCPUs.", "PBEsol+U relaxation (20 atoms, 48 k-points, spin-polarised, 6 steps): 37 s on 4 vCPUs (Intel Xeon Platinum 8488C).", "PBEsol+U single point with band energies, 2 runs (20 atoms, 192 k-points, spin-polarised): 86 s (bands at 15 k-points) and 3.2 min (bands at 134 k-points) on 4 vCPUs (Intel Xeon).", "PBEsol+U single point with band energies (20 atoms, 192 k-points, bands at 60 k-points, spin-polarised): 21 s on 16 vCPUs (Intel Xeon 6975P-C).", "PBEsol+U DFPT Γ-point phonons, permittivity and Born charges with their ground state (20 atoms, 72 k-points, 288-point k-mesh for the field's response in a reduced basis, spin-polarised): 16 min on 32 vCPUs (AMD EPYC).", "Together these used 38 vCPU-hours and 9.3 min of an H100."]}}